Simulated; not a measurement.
{"formula": "Tl3InAt4", "space_group": "I4/mmm", "property": "spin–orbit splittings at the band edges", "method": {"name": "r²SCAN with spin–orbit coupling", "program": "dft", "known_error": "In our tests on 11 semiconductors with no atom heavier than tellurium, r²SCAN's split-off energies were typically 5% under the measured ones (in Carrier and Wei, arXiv:cond-mat/0403409), while its gaps are usually too narrow, and its spin splittings have had only one test against measurement (Sakano et al., arXiv:1205.3005)."}, "notes": ["The bands, and so the gap, were made self-consistent with spin–orbit coupling, with no atom moved.", "The crystal has an inversion, which with time reversal keeps every level twofold, so no band's spins are split.", "Coordinates of k are in the reciprocal axes of the conventional cell.", "The remaining notes are on the crystal's structure and ground state.", "Nearly all the compounds of At from which the hull is built are copies of like elements' compounds, so a missing competing phase is likelier than usual.", "Spin–orbit coupling, left out unless a result names it, is strong in At. In our r²SCAN tests it raised four astatides' formation energies by 0.2 eV per At atom, lowered KAtF₄'s by as much, and narrowed the astatides' gaps by up to 0.9 eV.", "The ground state's two gaps alone don't show whether spin–orbit coupling has inverted the bands.", "Without spin–orbit coupling, a narrow gap in r²SCAN+rVV10 of a compound of Sb, Te, Hg or Tl can be too wide as well as too narrow.", "With spin–orbit coupling a gap in r²SCAN+rVV10 is usually too narrow, unless the bands are inverted, so it needn't be nearer the real one than the gap without."], "caution": "Some of these results are doubtful; see the notes after them.", "values": {"r²SCAN_gap_without_the_coupling_eV": 1.18, "r²SCAN_gap_with_the_coupling_eV": 0.69, "valence_top_at": "zone-boundary point k = (0.5, 0.5, 0)", "conduction_bottom_at": "zone-boundary point k = (0.5, 0.5, 0)", "valence_spin_splitting_meV": 0, "valence_spin_splitting_coefficient_α_eV_Å": 0, "conduction_spin_splitting_meV": 0, "conduction_spin_splitting_coefficient_α_eV_Å": 0}, "structure": {"cell": {"a": 7.037, "c": 14.076}, "sites": [["Tl", "2a", 0, 0, 0], ["Tl", "4d", 0, 0.5, 0.25], ["In", "2b", 0, 0, 0.5], ["At", "4c", 0, 0.5, 0], ["At", "4e", 0, 0, 0.2514]], "relaxed_in": "r²SCAN+rVV10", "starting_structure": "a guess, made by putting other elements into another crystal's structure, with its cell estimated from like compounds, by learned potentials and a fit to DFT's volumes"}, "ground_state": {"method": "r²SCAN+rVV10", "program": "dft", "energy_above_hull_meV_per_atom": 25, "magnetic_order": "none"}, "notes_on_the_results": {"notes": ["In so narrow a gap the coupling may have inverted the bands, which this calculation doesn't check.", "Without the coupling, neither edge is a threefold level that lies clear of the other bands, so no split-off energy is given."]}, "run_times": {"this_property": ["r²SCAN single point, 2 runs (8 atoms): 13 s (32 k-points) and 16 s (147 k-points) on 4 vCPUs (Intel Xeon).", "r²SCAN single point with band energies, 2 runs (8 atoms, 32 k-points): 24 s (bands at 18 k-points) and 39 s (bands at 41 k-points) on 4 vCPUs (Intel Xeon).", "r²SCAN+SOC single point with band energies (8 atoms, 32 k-points, with a search for the band edges over many further k-points): 2.0 min on 16 vCPUs (Intel Xeon).", "Together these used 38 vCPU-minutes."]}}